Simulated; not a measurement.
{"formula": "Zr3Ir2In3", "space_group": "P-62m", "property": "orbital make-up of the electronic states", "method": {"name": "r²SCAN, with Löwdin's projections of the states", "program": "our DFT code", "known_error": "In our tests on 61 crystals, our DFT code and VASP agreed within 0.05 eV on a centre and 1 point on a share nine times in ten, but another choice of orbitals often changes a share by 10 to 60% of itself, and typically moves a centre by 0.1 eV, or by 0.3 for an early metal's d and 0.7 for a metal's p."}, "notes": ["Our DFT code projects the states on free atoms' orbitals, made orthogonal by Löwdin's method, and our own script averages over energy, so counts and shares are approximate.", "A shell's centre is the mean energy of the middle 80% of its filled states, over all its element's atoms, and its marks are the means around their 10% and 90% points. Its count includes its share of the bonds, so a formally empty shell has one too.", "Energies are from the Fermi level, and states are counted down to −12 eV, or −17 for Zr 4d, In 5s and In 5p. A shell may have gaps between its marks, so its centre is a mean and needn't be a level. Weight in a distant band can pull a mark far out, and the centre too.", "Densities of states are of both spins, and are converged to about 5%, except beside narrow peaks and in dips. Those at the Fermi level are averaged over about 0.1 eV, so beside a steep edge they take in its tail.", "The rest of the states lies in shells that aren't named, such as most elements' outer s, or in no orbital, as between the atoms. Most metals' empty p shells aren't projected on, so their neighbours' counts and shares take in part of that weight.", "These states are calculated without spin–orbit coupling, which would split In 5p and Ir 5d."], "structure": {"cell": {"a": 7.512, "c": 3.301}, "sites": [["Zr", "3f", 0.4227, 0, 0], ["Ir", "2d", "1/3", "2/3", 0.5], ["In", "3g", 0.7686, 0, 0.5]], "relaxed_in": "r²SCAN", "starting_structure": "a calculated one from the Open Quantum Materials Database"}, "values": {"filled_shells": {"Zr 4d": {"electrons_per_atom": 3.0, "centre_eV": -2.7, "lower_mark_eV": -5.4, "upper_mark_eV": -0.6}, "Ir 5d": {"electrons_per_atom": 8.0, "centre_eV": -3.2, "lower_mark_eV": -4.5, "upper_mark_eV": -1.6}, "In 5s": {"electrons_per_atom": 1.1, "centre_eV": -6.2, "lower_mark_eV": -8.6, "upper_mark_eV": -2.2}, "In 5p": {"electrons_per_atom": 2.3, "centre_eV": -3.06, "lower_mark_eV": -6.8, "upper_mark_eV": -0.6}}, "states_at_the_fermi_level_per_eV_per_atom": 0.31, "mean_states_per_eV_per_atom_in_ranges_from_the_fermi_level": {"−1.5 to 0 eV": 0.55, "−0.3 to 0 eV": 0.31, "0 to 0.3 eV": 0.32, "0 to 1.5 eV": 0.53}, "shares_at_the_fermi_level_percent": {"Zr 4d": 42, "Ir 5d": 29, "In 5p": 19, "In 5s": 2, "the rest": 8}, "states_at_the_fermi_level_per_eV_per_atom_of_its_element": {"Zr 4d": 0.34, "Ir 5d": 0.35, "In 5s": 0.019, "In 5p": 0.15}}, "ground_state": {"method": "r²SCAN", "program": "our DFT code", "energy_above_hull_meV_per_atom": 0, "magnetic_order": "none"}, "notes_on_the_results": {"notes": ["Within 1.5 eV of the Fermi level the density of states, per eV and atom and averaged over about 0.1 eV, is highest (0.99) at +0.90 eV. It stays above half of that from +0.73 to +1.18 eV. Within 1.5 eV of the Fermi level it is lowest (0.30) at −0.15 eV."]}, "run_times": {"this_property": ["Our DFT code, r²SCAN single point with density of states (8 atoms, 396 k-points, 2,000-point k-mesh for the density of states): 76 s on 4 vCPUs (AMD EPYC)."]}}